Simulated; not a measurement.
{"formula": "CaV2O4", "space_group": "P2_1/m", "property": "surface energy and band edges", "of": {"face": "(0 0 1)", "terminations": ["V0.25O0.5 (out of VO2), with CaVO2 at 1.47 Å beneath it as cut", "V0.75O1.5 (out of VO2), with CaVO2 at 1.47 Å beneath it as cut"]}, "method": {"name": "r²SCAN+U (U = 1 eV on V) on a slab", "program": "dft"}, "notes": ["The cut isn't flat, but goes round some atoms.", "The cut breaks 14.1 V–O (2.00 to 2.08 Å) and 7.0 Ca–O (2.38 to 2.39 Å) bonds per nm², for the two new faces together.", "The slab's two sides differ, so its energy and stress are their means, and any pair of numbers is in the order of the terminations.", "With a U, the d or f electrons at a face may have several states, and no other was sought.", "The slab is bare and stoichiometric. A learned potential (PET-OMat) chose its cut.", "The remaining notes are on the crystal's structure and ground state.", "In our tests on oxides, the gap in r²SCAN with a U missed measured ones by 0.5 eV on average, and was about as often too wide as too narrow.", "r²SCAN+U can choose the wrong magnetic order, or give one to a crystal that really has none."], "caution": "Some of these results are doubtful; see the notes after them.", "structure": {"cell": {"a": 5.117, "b": 11.111, "c": 5.898, "beta": 90.62}, "sites": [["Ca", "2e", 0.1586, 0.25, 0.2589], ["Ca", "2e", 0.5309, 0.25, 0.762], ["V", "2a", 0, 0, 0], ["V", "2c", 0, 0, 0.5], ["V", "4f", 0.4886, 0.5103, 0.7502], ["O", "4f", 0.1557, 0.5995, 0.749], ["O", "4f", 0.18, 0.588, 0.2505], ["O", "4f", 0.3372, 0.104, 0.5133], ["O", "4f", 0.3372, 0.1048, 0.0053]], "relaxed_in": "r²SCAN+U (U = 1 eV on V)", "starting_structure": "a calculated one from the Materials Project", "slab": {"atoms": 168, "thickness_A": 17.7, "surface_cell": {"a": 10.23, "b": 11.11, "gamma": 90.0}}}, "values": {"mean_surface_energy_J_per_m2": null, "ionisation_energy_eV": null, "electron_affinity_eV": null}, "ground_state": {"method": "r²SCAN+U", "program": "dft", "energy_above_hull_meV_per_atom": 23, "magnetic_order": "antiferromagnetic"}, "notes_on_the_results": {"notes": ["Those differ slightly, which adds to the error of any difference between the runs, and can by itself fail a check.", "As cut, the slab has an electric field inside, from a polar cut or from charge that passes between its sides, and it wasn't relaxed. Another termination of this face needn't have one. Such a field tilts a slab's levels, and makes its energy depend on its thickness. So its figures are unreliable, and none is given as a value.", "The remaining notes are on the crystal's structure and ground state.", "The crystal's relaxation began in space group P2_1 with 28 atoms in the primitive cell, and ended within 0.03 Å of the higher symmetry of space group P2_1/m.", "The crystal lies 23 meV per atom above another structure of this formula, one from the Materials Project in space group P2_1/c."], "on_the_method": {"known_error": "None applies, since it gives no value."}}, "run_times": {"this_property": ["The learned potential PET-OMat, first guess at the structure, which DFT may not use (56 atoms): 11 s on 4 vCPUs (AMD EPYC).", "The learned potential PET-OMat, screening and relaxations of candidate slabs, 6 runs: from 9 s (at most 96 atoms) to 8.0 min (at most 200 atoms, 9 faces) on 16 vCPUs, summing to 14 min.", "r²SCAN+U single point, 3 runs (spin-polarised, cell with vacuum): from 21 min (280 atoms, 4 k-points) to 70 min (168 atoms, 30 k-points) on 32 vCPUs (AMD EPYC), summing to 2.3 h.", "r²SCAN+U single point, 12 runs (spin-polarised): from 26 s (56 atoms, 20 k-points) to 21 min (168 atoms, 4 k-points, cell with vacuum) on 16 vCPUs (AMD EPYC), summing to 70 min.", "r²SCAN+U relaxation in a fixed cell, 9 runs (spin-polarised): from 2.2 min (56 atoms, 24 k-points, 6 steps) to 93 min (168 atoms, 6 k-points, cell with vacuum, 39 steps) on 16 vCPUs (AMD EPYC), summing to 2.8 h.", "r²SCAN+U single point, with its SCF unconverged (168 atoms, 4 k-points, spin-polarised, cell with vacuum): 42 min on 32 vCPUs (AMD EPYC).", "r²SCAN+U single point (168 atoms, 4 k-points, spin-polarised, cell with vacuum): 16 h on 32 vCPUs (AMD EPYC).", "r²SCAN+U single point with band energies, 2 runs (spin-polarised): 22 s (56 atoms, 12 k-points, bands at 1 k-point) and 16 min (168 atoms, 9 k-points, bands at 14 k-points, cell with vacuum) on 16 vCPUs (AMD EPYC).", "HSE06 single point with band energies (56 atoms, 12 k-points, bands at 2 k-points, spin-polarised): 1.9 min on 32 vCPUs (AMD EPYC).", "Together these used 677 vCPU-hours.", "These runs were for 4 cuts of its faces together."]}}